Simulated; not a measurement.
{"formula": "LaCuSnSe3", "space_group": "P2_1/m", "property": "Seebeck coefficient against doping and temperature", "of": {"carriers": "electrons"}, "method": {"name": "Boltzmann equation at a constant relaxation time, on r²SCAN's bands with spin–orbit coupling and without rVV10", "program": "The DFT code and BoltzTraP2 26.3.1", "known_error": "In our only tests with gaps over 1 eV in r²SCAN, on three oxides and TiCoSb, whose gaps reach 2.2 eV, it fell short of all 14 measured coefficients, typically by a third. Our checks add no k-points between the lines that a note describes, so a value can occasionally be off by several times what they show, above all where many bands cross near an edge, as in a supercell."}, "notes": ["Each mass is that of one parabolic band with as many electrons and the same conductivity or Seebeck coefficient. Those are of the electrons alone, and count the undoped crystal's own among them.", "The values without an axis are for grains of all orientations side by side. In so low a symmetry the axes are the conductivity's principal ones, which are found anew at each doping and temperature.", "While one sign of carrier conducts, the coefficient depends on how the relaxation time changes with energy, and not on its length. The second set of values has scattering in proportion to the density of states, which in doped crystals missed measurements by more, nearly always falling short, and sometimes had the wrong sign.", "The highest power factor is sought among the dopings of 10¹⁷ to 10²¹ per cm³ that give the coefficient the carriers' own sign, and leave the Fermi level within 0.5 eV of the gap.", "Doping only moves the Fermi level in the static crystal's bands, which is crude at 10²¹ per cm³. Phonon drag and polarons are left out, and whether the crystal can be so doped or so heated isn't calculated.", "The remaining notes are on the crystal's structure and ground state.", "r²SCAN+rVV10 puts Cu's and Ag's filled d levels too high, so such a compound's gap is typically 0.6 to 1.1 eV too narrow, and can close."], "caution": "Some of these results are doubtful; see the notes after them.", "structure": {"cell": {"a": 8.808, "b": 4.034, "c": 8.862, "beta": 98.77}, "sites": [["La", "2e", 0.1564, 0.25, 0.2265], ["Cu", "2e", 0.0739, 0.25, 0.575], ["Sn", "2e", 0.6496, 0.25, 0.1636], ["Se", "2e", 0.1046, 0.25, 0.8619], ["Se", "2e", 0.6023, 0.25, 0.8438], ["Se", "2e", 0.7924, 0.25, 0.51]], "relaxed_in": "r²SCAN+rVV10", "starting_structure": "a calculated one from the Alexandria database"}, "values": {"net_doping_per_cm3": [1e+18, 1e+19, 1e+20, 1e+21], "seebeck_coefficient_microvolt_per_K": {"300 K": [-497, -300, -123, -31], "600 K": [-586, -388, -199, -61], "900 K": [-625, -442, -250, -90]}, "seebeck_coefficient_with_scattering_by_density_of_states_microvolt_per_K": {"300 K": [-457, -260, -81, -4], "600 K": [-532, -334, -144, -13], "900 K": [-573, -382, -189, -29]}, "seebeck_coefficient_by_axis_microvolt_per_K": {"best conducting": {"300 K": [-500, -303, -129, -38], "600 K": [-596, -399, -211, -69], "900 K": [-638, -455, -262, -95]}, "second": {"300 K": [-487, -290, -110, -9], "600 K": [-566, -368, -178, -34], "900 K": [-607, -418, -225, -72]}, "third": {"300 K": [-528, -330, -144, -43], "600 K": [-606, -408, -213, -73], "900 K": [-622, -458, -262, -102]}}, "conductivity_over_relaxation_time_1e18_per_ohm_m_s": {"300 K": [0.033, 0.33, 3.1, 19], "600 K": [0.029, 0.29, 2.7, 18], "900 K": [0.025, 0.24, 2.3, 16]}, "conductivity_over_relaxation_time_by_axis_1e18_per_ohm_m_s": {"best conducting": {"300 K": [0.047, 0.47, 4.4, 34], "600 K": [0.042, 0.42, 4.1, 32], "900 K": [0.038, 0.38, 3.6, 29]}, "second": {"300 K": [0.044, 0.43, 3.8, 15], "600 K": [0.033, 0.33, 3.0, 14], "900 K": [0.026, 0.25, 2.3, 13]}, "third": {"300 K": [0.0097, 0.099, 1.1, 7.3], "600 K": [0.01, 0.1, 1.0, 7.4], "900 K": [0.0097, 0.094, 0.92, 7.0]}}, "undoped_seebeck_coefficient_microvolt_per_K": {"600 K": -196, "900 K": -191}, "undoped_seebeck_coefficient_with_scattering_by_density_of_states_microvolt_per_K": {"600 K": -471, "900 K": -411}, "undoped_seebeck_coefficient_by_axis_microvolt_per_K": {"best conducting": {"600 K": -267, "900 K": -214}, "second": {"600 K": -449, "900 K": -388}, "third": {"600 K": 371, "900 K": 161}}, "undoped_conductivity_over_relaxation_time_1e18_per_ohm_m_s": {"600 K": 5.6e-05, "900 K": 0.0046}, "undoped_conductivity_over_relaxation_time_by_axis_1e18_per_ohm_m_s": {"best conducting": {"600 K": 7.8e-05, "900 K": 0.007}, "second": {"600 K": 5.5e-05, "900 K": 0.004}, "third": {"600 K": 3.4e-05, "900 K": 0.0027}}, "undoped_carriers_of_each_sign_per_cm3": {"600 K": 1200000000000000.0, "900 K": 1.2e+17}, "fermi_level_above_the_conduction_band_bottom_eV": {"300 K": [-0.09, -0.03, 0.06, 0.27], "600 K": [-0.23, -0.11, 0.02, 0.26], "900 K": [-0.4, -0.22, -0.03, 0.23]}, "conductivity_mass_in_electron_masses": {"300 K": [0.84, 0.85, 0.91, 1.5], "600 K": [0.98, 0.99, 1.0, 1.6], "900 K": [1.2, 1.2, 1.2, 1.8]}, "seebeck_mass_in_electron_masses": {"300 K": [1.0, 1.0, 1.0, 1.0], "600 K": [1.0, 1.0, 1.0, 1.0], "900 K": [1.0, 1.0, 1.0, 1.1]}, "highest_power_factor_over_relaxation_time_1e10_W_per_m_K2_s": {"300 K": 4.8, "600 K": 11, "900 K": 17}, "doping_at_that_power_factor_per_cm3": {"300 K": 7e+19, "600 K": 2e+20, "900 K": 3e+20}, "seebeck_coefficient_at_that_power_factor_microvolt_per_K": {"300 K": -149, "600 K": -154, "900 K": -164}, "gap_of_these_bands_eV": 1.2}, "ground_state": {"method": "r²SCAN+rVV10", "program": "dft", "energy_above_hull_meV_per_atom": 76, "magnetic_order": "none"}, "notes_on_the_results": {"notes": ["The undoped crystal's own electrons and holes change the coefficient by 10 μV/K or more up to 10¹⁸ per cm³ at 900 K, and the second set's often at heavier doping and lower temperature too. Those values hang on the gap, and on giving electrons and holes the same relaxation time. r²SCAN usually makes a gap too narrow.", "The bands have a gap of 1.20 eV, against a gap of 1.21 eV without spin–orbit coupling. r²SCAN puts empty f bands too low and filled ones too high, so these results would be unreliable if the narrow f bands of La lay near a band edge, which this calculation doesn't tell.", "Within 0.3 eV of their bottom, the conduction bands have minima at Γ (one valley) and at the zone-boundary point k = (0, 0, 0.5) (one valley, 0.27 eV higher). Here k is in the reciprocal axes of the conventional cell. Valleys with a barrier of under 15 meV between them count as one. Where two bands cross, the interpolation can make the crossing look like a valley.", "The sums count the calculated bands' states within 1.2 eV of the band edges, with BoltzTraP2's limit on the Fermi function's argument (fd._FD_XMAX) set to 60. For the second set, our script finds the mean squared velocity at each energy in bins of 0.005 meV, on up to eight randomly shifted k-meshes.", "BoltzTraP2 interpolated the bands from 905 k-points that symmetry leaves distinct, and misses further points near the edges by about 1 meV. The crystal's lattice planes lie up to 8.8 Å apart, so each k-point near a band edge was put on a line of 16 across the zone, at right angles to those planes. As a check, the sums were repeated with lines of half as many, and with a Fourier series that is smoother from one line to the next, each time with other random shifts. That changes the given tables of Seebeck coefficients and conductivities by 3% or less, with a coefficient's size taken as at least 86 μV/K and at most 500.", "The undoped values hang on the gap, and the coefficient above all on the assumption that electrons and holes have the same relaxation time. At 600 K they hold only for a perfect crystal, since a real one's defects can outnumber so few carriers. At 300 K so few carriers cross the gap that they aren't given."]}, "run_times": {"this_property": ["r²SCAN single point, 2 runs (12 atoms): 12 s (36 k-points) and 28 s (140 k-points) on 4 vCPUs (AMD EPYC).", "r²SCAN single point with band energies (12 atoms, 36 k-points, bands at 85 k-points): 16 s on 16 vCPUs (AMD EPYC).", "r²SCAN single point with band energies, 2 runs (12 atoms, 36 k-points): 13 s (bands at 11 k-points) and 16 s (bands at 22 k-points) on 4 vCPUs (AMD EPYC).", "r²SCAN+SOC single point with band energies, 3 runs (12 atoms, 36 k-points): from 48 s (bands at 53 k-points) to 72 s (bands at 101 k-points) on 16 vCPUs (Intel Xeon), summing to 2.9 min.", "r²SCAN+SOC single point with band energies, 4 runs (12 atoms, 36 k-points): from 99 s to 2.3 min (both of those: bands at 186 k-points) on 16 vCPUs (Intel Xeon), summing to 7.8 min.", "BoltzTraP2, band interpolation and Boltzmann transport, 3 runs (12 atoms, 14 bands): from 26 s to 35 s (both of those: 905 irreducible k-points) on 4 vCPUs (AMD EPYC), summing to 91 s.", "BoltzTraP2, band interpolation and search for valleys (12 atoms, 14 bands, 166 irreducible k-points): 4 s on 4 vCPUs (AMD EPYC).", "Together these used 3.1 vCPU-hours."]}}